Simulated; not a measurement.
{"formula": "DyNiZn", "space_group": "P-62m", "property": "plasma frequency and Fermi velocity", "method": {"name": "r²SCAN", "program": "Our DFT code and BoltzTraP2 26.3.1", "known_error": "In our tests on 28 metals, its plasma frequencies missed the measured ones by 13% in the median and were mostly too high, most of all in the magnets Fe and FeSn, at 1.7 and 2.6 times the measured."}, "notes": ["BoltzTraP2 interpolated the bands from 720 irreducible k-points. The sums over the Fermi surface are at 300 K, without spin–orbit coupling. The plasma frequency is Drude's, unscreened. All electrons are taken to have one mean free path λ, which isn't calculated. Correlations that make electrons heavier are left out.", "The remaining notes are on the crystal's structure and ground state.", "Dy is calculated as trivalent, with its 4f electrons held in the core, so their moment and levels are left out. Its PAW file is pslibrary's, regenerated with an added f projector that was set by agreement with VASP."], "structure": {"cell": {"a": 6.966, "c": 3.715}, "sites": [["Dy", "3f", 0.4103, 0, 0], ["Ni", "1a", 0, 0, 0], ["Ni", "2d", "1/3", "2/3", 0.5], ["Zn", "3g", 0.7594, 0, 0.5]], "relaxed_in": "r²SCAN", "starting_structure": "a calculated one from the Materials Project"}, "values": {"plasma_frequency_eV": 3.84, "rms_fermi_velocity_1e5_m_per_s": 3.68, "resistivity_times_mean_free_path_1e-16_ohm_m2": 13.5, "lowest_plasma_frequency_eV": 3.25, "highest_plasma_frequency_eV": 4.81, "resistivity_times_mean_free_path_along_best_axis_1e-16_ohm_m2": 8.65, "resistivity_times_mean_free_path_along_worst_axis_1e-16_ohm_m2": 18.7}, "ground_state": {"method": "r²SCAN", "program": "our DFT code", "energy_above_hull_meV_per_atom": 1, "magnetic_order_without_4f_moments": "none"}, "notes_on_the_results": {"notes": ["The plasma frequency is 3.25 eV in the ab plane and 4.81 along c, with a root mean square of 3.84. On their own k-mesh, these sums have 0.72 states per eV and atom at the Fermi level.", "The resistivity times λ is 18.7 × 10⁻¹⁶ Ω m² in the ab plane and 8.65 along c, with a harmonic mean of 13.5."]}, "run_times": {"this_property": ["Our DFT code, r²SCAN single point with band energies (9 atoms, 396 k-points, bands at 56 k-points): 24 s on 4 vCPUs (AMD EPYC).", "Our DFT code, r²SCAN single point with band energies, 6 runs (9 atoms, 396 k-points): from 13 s (bands at 140 k-points) to 28 s (bands at 720 k-points) on 16 vCPUs (AMD EPYC), summing to 1.9 min.", "BoltzTraP2, band interpolation and Boltzmann transport, 4 runs (9 atoms, 6 bands): from 4 s (140 irreducible k-points) to 9 s (720 irreducible k-points) on 4 vCPUs (AMD EPYC), summing to 25 s.", "Together these used 33 vCPU-minutes."]}}